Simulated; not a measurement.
{"formula": "Sc3Ga4", "space_group": "Immm", "property": "plasma frequency and Fermi velocity", "method": {"name": "r²SCAN", "program": "The DFT code and BoltzTraP2 26.3.1", "known_error": "In our tests on 28 metals, its plasma frequencies missed the measured ones by 13% in the median and were mostly too high, most of all in the magnets Fe and FeSn, at 1.7 and 2.6 times the measured."}, "notes": ["BoltzTraP2 interpolated the bands from 385 irreducible k-points. The sums over the Fermi surface are at 300 K, without spin–orbit coupling. The plasma frequency is Drude's, unscreened. All electrons are taken to have one mean free path λ, which isn't calculated. Correlations that make electrons heavier are left out.", "These are the figures of the magnetic order that is given, and can change much with that order.", "The remaining notes are on the crystal's structure and ground state.", "r²SCAN can give a metal moments that are too large, or that the real one lacks, and can choose the wrong order."], "caution": "The crystal's structure or ground state is in some doubt; see the notes after the results.", "structure": {"cell": {"a": 3.479, "b": 4.139, "c": 18.136}, "sites": [["Sc", "2a", 0, 0, 0], ["Sc", "4j", 0.5, 0, 0.3056], ["Ga", "4i", 0, 0, 0.4328], ["Ga", "4j", 0.5, 0, 0.1461]], "relaxed_in": "r²SCAN", "starting_structure": "a calculated one from the Alexandria database"}, "values": {"plasma_frequency_eV": 3.67, "rms_fermi_velocity_1e5_m_per_s": 4.48, "resistivity_times_mean_free_path_1e-16_ohm_m2": 17.3, "lowest_plasma_frequency_eV": 1.9, "highest_plasma_frequency_eV": 5.05, "resistivity_times_mean_free_path_along_best_axis_1e-16_ohm_m2": 10.0, "resistivity_times_mean_free_path_along_worst_axis_1e-16_ohm_m2": 60.3}, "ground_state": {"method": "r²SCAN", "program": "dft", "energy_above_hull_meV_per_atom": 28, "magnetic_order": "antiferromagnetic", "kind_of_order_is_decided_in_this_method": false}, "notes_on_the_results": {"notes": ["The plasma frequency is 5.05 eV along a, 3.38 along b and 1.90 along c, with a root mean square of 3.67. On their own k-mesh, these sums have 0.48 states per eV and atom at the Fermi level.", "The resistivity times λ is 10.0 × 10⁻¹⁶ Ω m² along a, 17.5 along b and 60.3 along c, with a harmonic mean of 17.3.", "The remaining notes are on the crystal's structure and ground state.", "The magnetic order is undecided, since the lowest states are too close to rank with confidence."]}, "run_times": {"this_property": ["r²SCAN single point with band energies, 5 runs (14 atoms, 360 k-points, spin-polarised): from 33 s (bands at 68 k-points) to 78 s (bands at 320 k-points) on 16 vCPUs (AMD EPYC), summing to 4.8 min.", "BoltzTraP2, band interpolation and Boltzmann transport, 3 runs (14 atoms, 22 bands): from 7 s (68 irreducible k-points) to 9 s (385 irreducible k-points) on 4 vCPUs (AMD EPYC), summing to 23 s.", "Together these used 79 vCPU-minutes."]}}